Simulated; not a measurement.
{"formula": "NaPrO2", "space_group": "I4_1/amd", "property": "lattice thermal conductivity", "of": {"temperature_K": 300}, "method": {"name": "the phonons' Boltzmann equation with three-phonon, four-phonon and isotope scattering, and wave-like tunnelling between branches, on forces from r²SCAN", "program": "Our DFT code, phono3py 4.13 and FourPhonon 1.3, with our own scripts for the force constants", "known_error": "In our test of r²SCAN near 300 K on 44 crystals that are bonded in three dimensions, it lay typically 13% above single crystals' measured values and 50% above polycrystals', and one in ten was off by a factor of 2."}, "notes": ["The crystal is taken as perfectly ordered, and any mixing of its elements on one kind of site, as in a solid solution, would usually lower the conductivity, and greatly if their masses differ widely.", "The conductivity is a mean over directions, for the perfect lattice as it is at 0 K, whether or not that survives to this temperature.", "The force constants were fitted to the forces in 90 randomly displaced supercells, with Born charges found by perturbation theory in our DFT code with r²SCAN.", "The strongest bonds set the cubic forces' share, which says little of a loosely held atom.", "The carriers' medians are weighted by the heat that each mode carries, and that of the free path needn't be the product of the other two. These medians follow whichever modes still carry the heat, so more scattering can raise them.", "Branches are counted from the lowest at each wavevector.", "The phonons' mesh has 1,210 wavevectors, and a listed mode's share of the heat is that of all its equivalent wavevectors together. The modes nearest Γ also stand for the longer waves that the mesh misses, so their shares, and those of the lowest frequencies, depend on the mesh. The four-phonon rates are sampled at random, so the lifetime and share of a mode that is scattered mostly that way can be far off.", "Tunnelling between branches is in the conductivity, and is left out of the shares of the heat and of the medians.", "The 4f levels of Pr, which scatter phonons and hold heat in a real crystal, are left out.", "Wavevectors q are in the reciprocal axes of the conventional cell.", "Our tests of these vibrations against measurement had no crystal with a partly filled 4f shell in the core.", "The remaining notes are on the crystal's structure and ground state.", "Pr is calculated as trivalent, with its 4f electrons held in the core, so their moment and levels are left out. Its PAW file is pslibrary's, regenerated with an added f projector that was set by agreement with VASP.", "Pr's filled 4f level can really lie above the anions' bands, and narrow the gap greatly.", "The gap in r²SCAN is usually too narrow, unless a real 4f level lies inside it."], "caution": "The crystal's structure or ground state is in some doubt; see the notes after the results.", "values": {"conductivity_W_per_m_K": 6.2, "conductivity_by_axis_W_per_m_K": {"a": 6.4, "b": 6.4, "c": 5.8}, "isotopically_pure_conductivity_W_per_m_K": 6.2, "conductivity_in_100_nm_grains_W_per_m_K": 3.9, "conductivity_by_axis_within_one_100_nm_grain_W_per_m_K": {"a": 3.9, "b": 3.9, "c": 4.1}, "frequency_below_which_heat_is_carried_in_100_nm_grains_cm-1": {"50%": 80, "90%": 263}, "percent_of_heat_by_the_lowest_three_branches_in_100_nm_grains": 59, "lattice_thermal_diffusivity_mm2_per_s": 2.7, "isochoric_heat_capacity_MJ_per_m3_K": 2.26, "heat_carriers": {"median_free_path_nm": 54, "median_speed_km_per_s": 2.8, "median_lifetime_ps": 14, "percent_of_heat_capacity_that_carries_half_the_heat": 0.65}, "frequency_below_which_heat_is_carried_cm-1": {"50%": 57, "90%": 205}, "percent_of_heat_by_frequency_cm-1": {"0 to 50": 44, "50 to 100": 30, "100 to 150": 12, "150 to 200": 3, "200 to 250": 4, "250 to 300": 2, "over 300": 5}, "percent_of_heat_by_branch": {"1": 15, "2": 39, "3": 19, "4": 4, "5": 4, "6": 2, "7 to 24": 16}, "modes_that_carry_the_most_heat": [{"branch": 2, "at": "q = (1/11, 0, 0)", "equivalent_wavevectors": 4, "frequency_cm-1": 22, "speed_km_per_s": 3.3, "lifetime_ps": 230, "percent_of_heat": 8.8}, {"branch": 2, "at": "q = (1/11, 0, 1/5)", "equivalent_wavevectors": 8, "frequency_cm-1": 28, "speed_km_per_s": 3.2, "lifetime_ps": 79, "percent_of_heat": 4.6}, {"branch": 1, "at": "q = (1/11, 0, 0)", "equivalent_wavevectors": 4, "frequency_cm-1": 19, "speed_km_per_s": 3.0, "lifetime_ps": 100, "percent_of_heat": 3.2}, {"branch": 3, "at": "q = (1/11, 0, 1/5)", "equivalent_wavevectors": 8, "frequency_cm-1": 47, "speed_km_per_s": 5.3, "lifetime_ps": 16, "percent_of_heat": 2.6}, {"branch": 3, "at": "q = (0, 0, 1/5)", "equivalent_wavevectors": 2, "frequency_cm-1": 24, "speed_km_per_s": 4.1, "lifetime_ps": 96, "percent_of_heat": 2.5}, {"branch": 2, "at": "q = (2/11, 0, 1/5)", "equivalent_wavevectors": 8, "frequency_cm-1": 46, "speed_km_per_s": 3.0, "lifetime_ps": 61, "percent_of_heat": 2.5}, {"branch": 3, "at": "q = (1/11, 1/11, 1/5)", "equivalent_wavevectors": 8, "frequency_cm-1": 62, "speed_km_per_s": 5.5, "lifetime_ps": 13, "percent_of_heat": 2.0}, {"branch": 2, "at": "q = (1/11, 1/11, 0)", "equivalent_wavevectors": 4, "frequency_cm-1": 27, "speed_km_per_s": 3.0, "lifetime_ps": 66, "percent_of_heat": 1.8}], "heat_capacity_weighted_anharmonic_linewidth_percent_of_frequency": 3.0, "cubic_forces_at_classical_thermal_displacements_percent_of_harmonic": 18, "four_phonon_percent_of_heat_carrying_phonons_scattering": 16, "tunnelling_percent_of_conductivity": 6}, "structure": {"origin_choice": 2, "cell": {"a": 4.784, "c": 11.135}, "sites": [["Na", "4a", 0, 0.75, 0.125], ["Pr", "4b", 0, 0.25, 0.375], ["O", "8e", 0, 0.25, 0.156]], "relaxed_in": "r²SCAN", "starting_structure": "a calculated one from the Materials Project"}, "ground_state": {"method": "r²SCAN", "program": "our DFT code", "energy_above_hull_meV_per_atom": 0, "magnetic_order_without_4f_moments": "none"}, "notes_on_the_results": {"notes": ["The conductivity would be 23% higher without four-phonon scattering, and unchanged in the relaxation-time approximation.", "Our own correction for the longest sound waves, which phono3py's mesh samples poorly, gives 13% of the conductivity.", "The grains' walls are taken to scatter every phonon. The conductivity in grains includes 0.35 W/(m K) of tunnelling, which was calculated again with the walls' scattering added to the modes' widths. The values by axis within one grain include tunnelling.", "Tunnelling isn't calculated again for the mean values without four-phonon scattering and with one isotope of each element, but is held at 0.35 W/(m K).", "By the fitted force constants, the lowest optical mode at Γ is 80 cm⁻¹, moving the atoms mostly along c, with 87% of its kinetic energy on Na; and the lowest mode of the waves that double the cell, at q = (1/2, 0, 1/2), is 60 cm⁻¹, moving the atoms mostly along c, with 57% of its kinetic energy on Pr and 33% on Na. A mode can be low because its atoms are heavy, so these shares needn't show which atom is held most loosely.", "A separate calculation of its harmonic spectrum, by frozen waves, found no imaginary mode at its own wavevectors.", "The remaining notes are on the crystal's structure and ground state.", "Learned potentials relaxed some other structures of this formula and put them higher, and DFT didn't calculate them, so one may still be lower."]}, "run_times": {"this_property": ["Drawing of randomly displaced supercells: 1 s on 4 vCPUs (Intel Xeon).", "Our DFT code, r²SCAN single point, 92 runs: from 8 s (24 atoms, 2×2×2 k-mesh) to 27 s (40 atoms, 2×2×2 k-mesh) on 4 vCPUs (AMD EPYC), summing to 27 min.", "Our DFT code, r²SCAN single point, 2 runs (40 atoms, 12 k-points): 11 to 12 s each on 16 vCPUs (AMD EPYC).", "Our DFT code, r²SCAN DFPT permittivity and Born charges with their ground state (8 atoms, 75 k-points, 144-point k-mesh for the field's response in a reduced basis, 384-point k-mesh for the sum of the electric susceptibility): 1.9 min on 4 vCPUs (AMD EPYC).", "phono3py and FourPhonon, phonon Boltzmann transport with three-phonon scattering and randomly sampled four-phonon processes, after a fit of force constants to given forces (8 atoms, 1,210 three-phonon q-points): 2.4 min on 16 vCPUs (AMD EPYC).", "Together these used 2.6 vCPU-hours."]}}